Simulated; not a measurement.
{"what": "The least recoil energy that knocks O off a surface, as in sputtering and in the ion step of plasma atomic layer etching", "surface": "fluorinated rutile SnO₂(110), with 4.7 terminal F and 4.7 bridging F per nm²", "kick": "It's given to the O atom, along the outward normal.", "series": "Other records change the material, its ending, the modifier, its coverage, the kicked atoms or the angle.", "method": "Born–Oppenheimer molecular dynamics in plane-wave PAW DFT, with r²SCAN in VASP, a cutoff of 400 eV and no dipole correction. It has Γ alone, Gaussian smearing of 0.08 eV, whose free energy it follows, and the PAW files F, O and Sn_d.", "search": "The kicked atoms are given one common velocity, and the rest start still, at 0 K. Velocity Verlet moves them on VASP's forces, with no thermostat and a time step that keeps each move under about 0.1 Å. As bonds stretch, the electrons are solved again from spin-polarised starts, and a lower state is taken. A trial near the threshold then goes back to about where that state became the lower. The energy that it still gains is added to the outward motion of the kicked atoms and their ligands. A trial ends once the leading atom has turned back, or has come clear, with whatever it carries, by 2.5 Å more than the covalent radii's sum and at least 4 Å, or by 0.8 Å less once it's over the whole slab and pulled by under 0.2 eV/Å. One that does neither in 1.6 ps or 700 steps, or that nears the slab's next image, counts as not leaving. One that is clear counts as leaving if it has energy to spare. That is its kinetic energy along the normal, less the binding that remains and the numerical drift of the total energy, of which a hot molecule, or one with atoms that weren't kicked, is charged only its rise's share. The binding comes from the slab and the fragment calculated apart, each neutral and as it stands. Kicks are tried until one that takes it off and one that doesn't lie within 6%. That assumes that a stronger kick never does less, which can fail where the atom runs into others or can take them with it. Where that seemed likely, a weaker kick was tried too.", "limits": "This is one site and one direction, and counts only the first flight. What leaves is taken to be neutral, and the electrons stay in their lowest state that was found. Their total spin is free to change, which a real flight may be too quick for, and would then cost more. There are no vibrations, which would spread the threshold, and no spin–orbit coupling, which would lower it for a heavy open-shell atom. It isn't the ion energy at which sputtering begins, since an ion passes on only part of its energy, and that has to be turned outwards.", "check_against_measurements": "Three thresholds in r²SCAN were checked against electron-beam damage. A threshold's largest part is the energy to free an atom, which was checked by 24 elements' cohesive energies, without zero-point or spin–orbit terms. In r²SCAN those are a mean of 0.36 eV (6%) off, and the differences between elements 0.51 eV (25%), of which 94% have the right sign. The three thresholds meet the marks that were set beforehand, and those differences miss theirs, of 20%. Neither check has a surface of this sort, so it's unchecked.", "slab": "Sn₄₈F₂₄O₈₄, over 129 Å². The slab was cut from the bulk crystal, with 4 trilayers, of which the lowest 2 are held. Some of the top layer's O were each exchanged for two F, at places that were sought with the learned potential PET-MAD and ranked in r²SCAN+rVV10. Its back has the same ending, which is held too. Binding on this face changes with the number of layers. On the bare slab, split water is bound about 0.1 eV (6%) more weakly than with five or six. Its lattice is r²SCAN+rVV10's, from our DFT code. Its free atoms were relaxed in r²SCAN in VASP, to a largest force of 0.03 eV/Å.", "threshold_in_r²SCAN": {"eV": 8.79, "between_eV": [8.693, 9.171], "found": "where the spare energy vanishes, by interpolation", "the_O_leaves_just_above_it_as": "O", "ratio_to_the_frozen_removal_energy": 1.22}, "the_kicked_atoms": {"about": "In r²SCAN, before the kick. Bonds are judged by distance, up to 1.25 times the covalent radii's sum, but none is counted between a compound's cations, and only one for an H on a non-metal. Bader's charges scatter by about 0.1 e between like atoms.", "kicked_mass_Da": 16.0, "depth_of_the_O_under_the_highest_atom_Å": 2.02, "bonds_to_the_rest_Å": {"O–Sn": [2.02, 2.09, 2.09]}, "Bader_charges_e": {"the_kicked_O": -1.27, "mean_of_the_atoms_that_hold_it": {"Sn": 2.61}}, "the_slab's_gap_on_these_k_points_eV": 2.16}, "frozen_removal_energy": {"about": "The energy to take the kicked atoms far away with every atom frozen, theirs and the slab's, as single points on the r²SCAN structure. The slab and the free atoms are each neutral, and each the lowest that a few starting spins led to. The other methods start from r²SCAN's electronic states, and only rVV10 has long-range dispersion. Nothing relaxes, so it's more than a desorption energy.", "eV": {"r²SCAN": 7.19, "r²SCAN+rVV10": 7.3, "PBEsol": 7.12, "RPBE": 6.19, "HSE06": 6.95}, "the_methods": "agree that it costs energy", "spread_eV": 1.11, "spread_%_of_r²SCAN's": 15.5, "moments_in_r²SCAN_μB": {"free O": 2, "the slab that is left": 0.0}}, "trials_in_r²SCAN": [{"kick_eV": 8.693, "outcome": "O comes clear, but would fall back", "after_fs": 184, "steps_calculated": 75, "highest_rise_Å": 3.93, "kinetic_energy_along_the_normal_eV": 0.01, "binding_that_remains_eV": 0.13, "spare_eV": -0.17, "gained_by_changes_of_spin_state_eV": 0.23, "drift_of_the_total_energy_%_of_the_kick": 0.7}, {"kick_eV": 9.171, "outcome": "O leaves", "after_fs": 78, "steps_calculated": 46, "highest_rise_Å": 3.81, "kinetic_energy_along_the_normal_eV": 0.89, "binding_that_remains_eV": 0.12, "spare_eV": 0.71, "gained_by_changes_of_spin_state_eV": 0.04, "drift_of_the_total_energy_%_of_the_kick": 0.6}, {"kick_eV": 10.36, "outcome": "O leaves", "after_fs": 53, "steps_calculated": 41, "highest_rise_Å": 3.61, "kinetic_energy_along_the_normal_eV": 2.41, "binding_that_remains_eV": 0.14, "spare_eV": 2.26, "gained_by_changes_of_spin_state_eV": 0.12, "drift_of_the_total_energy_%_of_the_kick": 0.1}], "the_slowest_flight_that_left": {"about": "In r²SCAN, after the kick of 9.171 eV. The rise, the kinetic energy and the pull are along the normal, for the centre of mass of the kicked atoms with any ligands that hung on them, less any that have broken away. Their moment is that within the PAW spheres, which hold only part of it.", "columns": ["fs", "rise_Å", "kinetic_energy_eV", "the_cell's_potential_energy_eV", "pull_back_eV_per_Å", "moment_μB"], "rows": [[5.19, 0.54, 8.45, 0.74, 2.85, 0.0], [10.84, 1.07, 6.04, 3.08, 6.16, 0.0], [16.76, 1.51, 3.06, 5.76, 7.03, 0.0], [27.05, 2.02, 1.55, 6.89, 1.68, 1.31], [40.04, 2.52, 1.01, 7.35, 0.54, 1.49], [54.34, 3.0, 0.96, 7.53, 0.05, 1.58], [71.14, 3.57, 0.92, 7.72, 0.16, 1.57]], "hardest_pull_eV_per_Å": 7.16, "at_a_rise_of_Å": 1.42, "as_O_comes_clear": {"angle_from_the_normal_deg": 26, "kinetic_energy_of_its_sideways_motion_eV": 0.21, "kinetic_energy_of_the_slab_eV": 0.42, "largest_move_of_an_atom_of_the_slab_Å": 0.52}}, "least_energy_of_a_particle_that_could_give_the_kick": {"about": "By the kinematics of one elastic head-on collision, from the r²SCAN threshold. They hold only for one direct hit from behind the atom, as by an electron that has crossed a thin foil, and aren't thresholds for a plasma's ions.", "an_ion_eV": {"He": 13.7, "Ne": 8.9, "Ar": 10.8, "Kr": 16.3, "Xe": 22.7}, "an_electron_keV": 60.5}, "tests_of_the_method": {"The frozen removal energy in r²SCAN on a shifted 2×2 mesh": {"eV": 7.38, "difference_eV": 0.19, "difference_%": 2.6}, "The frozen removal energy in r²SCAN with harder or semicore PAW files at 600 eV": {"eV": 7.17, "difference_eV": -0.02, "difference_%": -0.3}}, "structure": {"about": "In Å, with atoms counted from 0.", "cell": [[11.709, 0.0, 0.0], [4.018, 10.997, 0.0], [0.0, 0.0, 28.0]], "symbols": ["F", "F", "F", "F", "F", "F", "F", "F", "F", "F", "F", "F", "Sn", "Sn", "Sn", "Sn", "Sn", "Sn", "Sn", "Sn", "Sn", "Sn", "Sn", "Sn", "O", "O", "O", "O", "O", "O", "O", "O", "O", "O", "O", "O", "O", "O", "O", "O", "O", "O", "O", "O", "O", "O", "O", "O", "Sn", "Sn", "Sn", "Sn", "Sn", "Sn", "O", "O", "O", "O", "O", "O", "O", "O", "O", "O", "O", "O", "Sn", "Sn", "Sn", "Sn", "Sn", "Sn", "O", "O", "O", "O", "O", "O", "O", "O", "O", "O", "O", "O", "Sn", "Sn", "Sn", "Sn", "Sn", "Sn", "O", "O", "O", "O", "O", "O", "O", "O", "O", "O", "O", "O", "Sn", "Sn", "Sn", "Sn", "Sn", "Sn", "O", "O", "O", "O", "O", "O", "O", "O", "O", "O", "O", "O", "O", "O", "O", "O", "O", "O", "O", "O", "O", "O", "O", "O", "Sn", "Sn", "Sn", "Sn", "Sn", "Sn", "Sn", "Sn", "Sn", "Sn", "Sn", "Sn", "F", "F", "F", "F", "F", "F", "F", "F", "F", "F", "F", "F"], "positions": [[7.865, 5.499, 2.001], [5.241, 3.667, 2.001], [2.622, 1.834, 2.001], [13.108, 9.16, 2.001], [4.019, 10.996, 2.0], [10.487, 7.33, 2.001], [7.162, 0.92, 2.77], [9.783, 2.751, 2.77], [3.317, 6.419, 2.77], [12.404, 4.586, 2.769], [5.939, 8.251, 2.77], [8.559, 10.084, 2.769], [7.86, 5.502, 3.898], [11.705, 0.003, 3.896], [2.618, 1.837, 3.897], [13.102, 9.168, 3.897], [5.239, 3.67, 3.898], [10.481, 7.336, 3.897], [8.472, 1.837, 4.1], [4.627, 7.336, 4.1], [13.714, 5.503, 4.1], [7.248, 9.169, 4.099], [11.093, 3.67, 4.098], [5.851, 0.004, 4.1], [7.318, 3.487, 4.01], [9.939, 5.321, 4.011], [6.094, 10.82, 4.011], [3.473, 8.987, 4.01], [4.697, 1.655, 4.011], [12.56, 7.154, 4.012], [12.247, 2.019, 4.004], [9.626, 0.186, 4.003], [3.16, 3.853, 4.006], [11.023, 9.352, 4.005], [5.781, 5.686, 4.006], [8.402, 7.519, 4.005], [9.782, 2.755, 5.352], [5.937, 8.254, 5.352], [7.161, 0.921, 5.353], [12.402, 4.587, 5.352], [3.316, 6.42, 5.352], [8.558, 10.087, 5.352], [5.239, 3.671, 5.984], [7.86, 5.503, 5.984], [11.704, 0.006, 5.982], [2.617, 1.838, 5.983], [13.102, 9.17, 5.983], [10.481, 7.336, 5.983], [3.317, 6.42, 7.415], [9.783, 2.753, 7.415], [12.404, 4.586, 7.414], [5.938, 8.252, 7.415], [8.559, 10.085, 7.415], [7.162, 0.921, 7.416], [5.106, 1.07, 7.364], [12.969, 6.569, 7.362], [10.348, 4.736, 7.364], [3.882, 8.402, 7.363], [6.503, 10.235, 7.362], [7.727, 2.903, 7.363], [10.614, 9.936, 7.362], [2.751, 4.437, 7.364], [5.373, 6.27, 7.362], [9.217, 0.772, 7.363], [11.839, 2.604, 7.364], [7.994, 8.103, 7.363], [6.55, 4.586, 7.278], [1.308, 0.92, 7.277], [14.413, 10.085, 7.277], [9.171, 6.419, 7.278], [3.929, 2.753, 7.277], [11.792, 8.252, 7.277], [7.86, 5.504, 8.595], [13.102, 9.169, 8.594], [11.706, 0.004, 8.594], [2.618, 1.837, 8.595], [5.239, 3.67, 8.595], [10.482, 7.336, 8.595], [8.558, 10.086, 9.463], [9.782, 2.755, 9.463], [3.316, 6.421, 9.463], [12.403, 4.588, 9.463], [5.937, 8.253, 9.463], [7.161, 0.922, 9.463], [5.85, 0.005, 10.786], [13.714, 5.504, 10.786], [11.093, 3.671, 10.785], [4.626, 7.337, 10.786], [7.247, 9.17, 10.786], [8.472, 1.838, 10.786], [9.648, 0.155, 10.693], [12.27, 1.988, 10.693], [8.424, 7.487, 10.693], [5.803, 5.654, 10.693], [3.182, 3.821, 10.693], [11.046, 9.32, 10.693], [3.449, 9.02, 10.694], [9.915, 5.354, 10.694], [7.294, 3.522, 10.694], [6.07, 10.853, 10.694], [4.673, 1.689, 10.694], [12.537, 7.187, 10.694], [5.238, 3.671, 10.644], [10.48, 7.337, 10.644], [13.102, 9.17, 10.644], [11.704, 0.005, 10.644], [2.617, 1.838, 10.644], [7.859, 5.504, 10.644], [7.16, 0.923, 12.09], [8.557, 10.088, 12.09], [9.782, 2.756, 12.089], [3.315, 6.422, 12.09], [5.936, 8.255, 12.09], [12.402, 4.589, 12.089], [10.48, 7.339, 12.717], [5.238, 3.673, 12.717], [13.101, 9.172, 12.716], [2.617, 1.84, 12.716], [11.704, 0.008, 12.716], [7.859, 5.506, 12.717], [9.24, 0.741, 14.075], [11.862, 2.574, 14.075], [10.637, 9.905, 14.075], [2.774, 4.407, 14.076], [5.395, 6.24, 14.076], [8.016, 8.072, 14.076], [5.082, 1.106, 14.078], [12.945, 6.604, 14.077], [6.479, 10.27, 14.077], [3.858, 8.437, 14.077], [7.703, 2.939, 14.078], [10.324, 4.771, 14.078], [11.792, 8.254, 13.977], [3.928, 2.756, 13.978], [14.413, 10.087, 13.977], [6.549, 4.589, 13.978], [1.307, 0.923, 13.977], [9.17, 6.421, 13.978], [7.161, 0.923, 14.184], [8.559, 10.087, 14.184], [12.404, 4.588, 14.184], [3.316, 6.422, 14.184], [5.937, 8.255, 14.184], [9.783, 2.755, 14.184], [13.1, 9.175, 15.317], [5.237, 3.677, 15.318], [11.703, 0.011, 15.317], [2.615, 1.844, 15.318], [7.858, 5.509, 15.318], [10.479, 7.343, 15.318], [7.161, 0.927, 16.092], [8.557, 10.093, 16.092], [3.315, 6.428, 16.092], [5.936, 8.26, 16.093], [12.403, 4.594, 16.092], [9.783, 2.759, 16.092]], "held_atoms": [0, 1, 2, 3, 4, 5, 6, 7, 8, 9, 10, 11, 12, 13, 14, 15, 16, 17, 18, 19, 20, 21, 22, 23, 24, 25, 26, 27, 28, 29, 30, 31, 32, 33, 34, 35, 36, 37, 38, 39, 40, 41, 42, 43, 44, 45, 46, 47, 48, 49, 50, 51, 52, 53, 54, 55, 56, 57, 58, 59, 60, 61, 62, 63, 64, 65, 66, 67, 68, 69, 70, 71, 72, 73, 74, 75, 76, 77], "kicked_atoms": [120], "direction_of_the_kick": [0, 0, 1], "moves_of_over_0.2_Å_by_the_end_of_the_trial_at_9.171_eV": {"O 120": [0.56, -0.79, 3.81], "Sn 134": [-0.07, 0.1, 0.22], "F 144": [-0.03, -0.28, 0.16], "F 146": [0.27, -0.07, 0.16], "F 150": [-0.5, 0.11, 0.08], "F 155": [0.08, 0.51, 0.08]}}, "run_times": ["r²SCAN relaxation in VASP (156 atoms): 1,683 s on 32 vCPUs (AMD EPYC).", "single point in VASP (r²SCAN), 9 runs (155 to 156 atoms): 203 to 1,628 s each on 32 vCPUs (AMD EPYC, Intel Xeon).", "single points of a free atom or molecule in VASP, in several spin states (r²SCAN), 2 runs (1 atoms): 37 to 46 s each on 16 vCPUs (AMD EPYC).", "a leg of a r²SCAN trajectory in VASP, 11 runs (156 atoms): 1,326 to 9,211 s each on 32 vCPUs (AMD EPYC, Intel Xeon).", "single points in VASP (r²SCAN, r²SCAN+rVV10, PBEsol, RPBE), 2 runs (155 to 156 atoms): 365 to 672 s each on 32 vCPUs (Intel Xeon).", "single points of a free atom or molecule in VASP, in several spin states (r²SCAN, r²SCAN+rVV10, PBEsol, RPBE) (1 atoms): 45 s on 16 vCPUs (AMD EPYC).", "r²SCAN single point in VASP, with Bader's charges by critic2 (156 atoms): 205 s on 32 vCPUs (Intel Xeon).", "single points in VASP (r²SCAN, HSE06), 2 runs (155 to 156 atoms): 2,731 to 2,732 s each on 32 vCPUs (AMD EPYC).", "single points of a free atom or molecule in VASP, in several spin states (r²SCAN, HSE06) (1 atoms): 55 s on 16 vCPUs (AMD EPYC)."]}